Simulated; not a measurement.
{"conductor": "Mo (bcc)", "boundary": "Σ9 (221)[1-10] symmetric tilt boundary", "disorientation_deg": 38.9, "guest": "Al", "series": ["The resistance that guests add to the Σ9 (221)[1-10] symmetric tilt boundary of Mo (bcc)", "The resistance that Al adds to conductors' grain boundaries"], "method": "Landauer transmission at zero bias between two semi-infinite perfect crystals, from plane-wave PAW DFT in our DFT code, in r²SCAN, PBEsol and LAK (the meta-GGA of Lebeda, Aschebrock and Kümmel), all on one structure. The junction's potential comes from a slab of 95 atoms, with about 15 Å or more of each crystal, k-points that span 38 Å or more, a Gaussian smearing of 0.1 eV and no search for lower electronic states. Each crystal's potential comes from a bulk run of its own. The plane waves fade out smoothly around 450 eV in r²SCAN, 300 eV in PBEsol and 570 eV in LAK. The conductance per area, G, is averaged over the electrons' energies at 300 K, with the atoms at rest, and is summed over 862 inequivalent k-points in r²SCAN, which the program refined. With G₁ and G₂ the perfect crystals' ballistic conductances, the specific resistance is 1/G − (1/G₁ + 1/G₂)/2, a formula that takes the arriving electrons' directions to be randomised. 1 fΩ m² is 10⁻¹⁵ Ω m². Those sizes and methods are of the cell with 3.36 guests per nm². The clean boundary has the same cutoffs, in its own repeat.", "structure_found_by": "The clean boundary is flat, ordered and at 0 K. 2,427 trials on interatomic potentials, ranked by the learned potential PET-MAD, proposed its forms. r²SCAN relaxed the best in a periodic bicrystal, whose boundaries are about 13 Å apart, and this is the lowest that ended soundly, or the simplest that ties with it. It was then set between two perfect crystals at r²SCAN's lattice, which were held at the offset of that bicrystal's grains, and r²SCAN relaxed the 20 Å between them again, in a slab with about 7 Å or more of each. At 1.12 guests per nm², a learned potential proposed the guest's sites, r²SCAN relaxed 7 of them, and the lowest sound one was taken. Each denser cell starts from that site in a smaller repeat, with no new search, so it needn't be the lowest form at its coverage, and whether it would form wasn't calculated. Every cell was relaxed as a bicrystal with guests at one of its two boundaries, whose grains could part and slide, and then between perfect crystals as the clean one was. The guests are an ordered array, and not a random one. The dilute guest had no moment over 0.1 μB, so no cell has spin.", "tests": "On 15 ordered grain boundaries in 11 conductors, 25 Å of each crystal in the slab changed the resistance by at most 0.5%. Relaxing a region about 10 Å thicker around each of those boundaries changed its resistance by at most 2%. As a second code, SIESTA with TBtrans repeated 200 of our smaller ordered boundaries in PBEsol, on the same structures and by the same formula. Of those, 95 had a guest, and 183 were drawn at random. It gave no result on 2 more. Our DFT code's whole resistance differed from SIESTA's by a median 1.3%, and by at most 20%. In seven null tests, in which the guest was the host's own atom in a shaken supercell, the resistance came within 1.5% of the clean boundary's, and our margin for a real change is twice that. Without the refined run, what the guests add in the main method moved by a median 0.2% of the clean boundary's resistance, and by at most 3%, in 51 cells of 19 cases. A null test at copper's coherent twin was then 3.6% off, so without that run the margin is 7% at a boundary that reflects under a tenth.", "lab_check": "We found no usable measurement of what a known amount of an impurity adds to a boundary's resistance. On elemental metals' clean boundaries this method missed its lab check, as in earlier studies, since real polycrystals resisted up to several times as much.", "the_dilute_site": {"about": "In r²SCAN, PBEsol and RPBE, on r²SCAN's structures, scaled to each method's lattice, at a fixed length and at 0 K. A negative energy favours the boundary over the guest's lowest site in the bulk. In 20 tests, twice the area moved such an energy by about 0.04 eV on average (3 to 6% of the mean size), and by 0.2 eV at most. The lab check above isn't of these energies.", "sort": "in place of Mo", "distance_from_the_boundary's_plane_A": 0.51, "segregation_energy_eV": {"r²SCAN": -0.6, "PBEsol": -0.43, "RPBE": -0.48}}, "by_coverage": [{"guests_per_nm2": 1.12, "guests'_spacing_along_their_rows_and_between_those_A": [9.5, 9.4], "doubts": ["Some of these results are doubtful; see the notes after them."], "results": {"r²SCAN": {"specific_resistance_fOhm_m2": 0.863, "conductance_per_fOhm_m2": 0.5886, "perfect_crystal's_ballistic_conductance_per_fOhm_m2": 1.2, "percent_of_channels_reflected": 50.8, "program's_estimate_of_the_k_sum's_error_in_the_conductance_percent": 0.8}, "PBEsol": {"specific_resistance_fOhm_m2": 0.826, "conductance_per_fOhm_m2": 0.6121, "perfect_crystal's_ballistic_conductance_per_fOhm_m2": 1.24, "percent_of_channels_reflected": 50.6, "program's_estimate_of_the_k_sum's_error_in_the_conductance_percent": 0.8}, "LAK": {"specific_resistance_fOhm_m2": 0.913, "conductance_per_fOhm_m2": 0.5612, "perfect_crystal's_ballistic_conductance_per_fOhm_m2": 1.15, "percent_of_channels_reflected": 51.2, "program's_estimate_of_the_k_sum's_error_in_the_conductance_percent": 0.9}}, "clean_boundary's_specific_resistance_fOhm_m2": {"r²SCAN": 0.894, "PBEsol": 0.846, "LAK": 0.944}, "added_resistance_fOhm_m2": {"r²SCAN": -0.03, "PBEsol": -0.02, "LAK": -0.031}, "added_as_percent_of_the_clean": {"r²SCAN": -3, "PBEsol": -2, "LAK": -3}, "agreement": "The change is within our margin of 3% in some of the methods.", "in_r²SCAN": {"guest's_neighbours_within_1.25_times_its_shortest_bonds_A": {"Mo": [2.45, 2.48, 2.58, 2.69, 2.73, 2.73, 2.85, 2.85, 2.87, 2.87, 3.02]}, "widening_over_the_clean_boundary_A": -0.02, "grains'_slide_from_the_start_A": 0.04, "largest_change_in_a_distance_under_3.5_A_from_the_start_A": 0.03, "guest's_Bader_charge_e": 1.24}, "notes_on_the_results": {"doubts": ["In r²SCAN and PBEsol and LAK this cell or the clean one lacks the second, refined self-consistent run, so their difference is less sure."]}}, {"guests_per_nm2": 3.36, "guests'_spacing_along_their_rows_and_between_those_A": [4.5, 6.7], "doubts": ["Some of these results are doubtful; see the notes after them."], "results": {"r²SCAN": {"specific_resistance_fOhm_m2": 1.13, "conductance_per_fOhm_m2": 0.5084, "perfect_crystal's_ballistic_conductance_per_fOhm_m2": 1.2, "percent_of_channels_reflected": 57.5, "program's_estimate_of_the_k_sum's_error_in_the_conductance_percent": 0.8}, "PBEsol": {"specific_resistance_fOhm_m2": 1.04, "conductance_per_fOhm_m2": 0.5415, "perfect_crystal's_ballistic_conductance_per_fOhm_m2": 1.24, "percent_of_channels_reflected": 56.2, "program's_estimate_of_the_k_sum's_error_in_the_conductance_percent": 0.8}, "LAK": {"specific_resistance_fOhm_m2": 1.26, "conductance_per_fOhm_m2": 0.4702, "perfect_crystal's_ballistic_conductance_per_fOhm_m2": 1.15, "percent_of_channels_reflected": 59.1, "program's_estimate_of_the_k_sum's_error_in_the_conductance_percent": 0.8}}, "clean_boundary's_specific_resistance_fOhm_m2": {"r²SCAN": 0.894, "PBEsol": 0.846, "LAK": 0.944}, "added_resistance_fOhm_m2": {"r²SCAN": 0.238, "PBEsol": 0.193, "LAK": 0.313}, "added_as_percent_of_the_clean": {"r²SCAN": 27, "PBEsol": 23, "LAK": 33}, "agreement": "All 3 methods with a value have it raise the resistance, by 23% to 33%.", "in_r²SCAN": {"guest's_neighbours_within_1.25_times_its_shortest_bonds_A": {"Mo": [2.45, 2.47, 2.59, 2.65, 2.71, 2.72, 2.84, 2.84, 2.86, 2.86, 3.0]}, "widening_over_the_clean_boundary_A": -0.07, "grains'_slide_from_the_start_A": 0.15, "largest_change_in_a_distance_under_3.5_A_from_the_start_A": 0.14, "guest's_Bader_charge_e": 1.27}, "notes_on_the_results": {"doubts": ["In r²SCAN and PBEsol and LAK this cell or the clean one lacks the second, refined self-consistent run, so their difference is less sure.", "In the transmission's longer slab r²SCAN leaves a force of 0.11 eV/Å on a relaxed atom."]}}], "the_boundary": {"about": "In r²SCAN, for the clean boundary in the periodic bicrystal. A bond joins atoms within 3.8 Å. An atom is disturbed if its neighbours lie, as a root mean square, over a tenth of the shortest bond from their places in either grain.", "lattice_constants_A": [3.151, 3.151, 3.151], "energy_J_m2": 2.258, "excess_volume_A3_per_A2": 0.25, "repeat's_area_A2": 29.8, "the_boundary's_plane_is": "no mirror or glide plane", "disturbed_atoms_per_nm2": 33.6, "net_bonds_missing_per_nm2": 13.4, "shortest_distances_A": {"bicrystal": {"Mo–Mo": 2.41}, "bulk": {"Mo–Mo": 2.73}}}, "structure_at_3.36_guests_per_nm2": {"guest's_place_among_the_atoms_between_counted_from_0": 18, "repeat_in_the_plane_A": [[4.4559, 0.0, 0.0], [2.2279, 6.6838, 0.0]], "lower_crystal": {"fills_the_heights_below_A": 3.029, "vectors_A": [[-4.4559, 0.0, 0.0], [-2.2279, -6.6838, 0.0], [-2.2279, -1.4853, 0.5251]], "atoms_A": [["Mo", 2.227, 1.368, 6.442]]}, "atoms_between_A": [["Mo", 4.455, 3.594, 3.296], ["Mo", 2.227, 2.112, 3.814], ["Mo", 4.455, 0.63, 4.341], ["Mo", 4.455, 5.832, 4.858], ["Mo", 2.227, 4.349, 5.392], ["Mo", 4.455, 2.86, 5.912], ["Mo", 2.227, 1.374, 6.438], ["Mo", 2.227, 6.566, 6.962], ["Mo", 4.454, 5.09, 7.494], ["Mo", 2.227, 3.592, 8.018], ["Mo", 4.454, 2.124, 8.537], ["Mo", 2.226, 0.612, 9.067], ["Mo", 2.226, 5.829, 9.586], ["Mo", 4.454, 4.344, 10.144], ["Mo", 2.226, 2.853, 10.66], ["Mo", 4.454, 1.429, 11.009], ["Mo", 4.454, 6.515, 11.791], ["Mo", 2.226, 5.043, 12.053], ["Al", 4.454, 0.671, 13.342], ["Mo", 2.227, 2.222, 13.374], ["Mo", 4.455, 3.647, 13.689], ["Mo", 2.227, 5.101, 14.616], ["Mo", 4.455, 6.633, 14.99], ["Mo", 4.455, 1.508, 15.66], ["Mo", 2.227, 2.949, 16.048], ["Mo", 4.455, 4.428, 16.592], ["Mo", 2.227, 5.908, 17.147], ["Mo", 2.227, 0.705, 17.653], ["Mo", 4.455, 2.213, 18.177], ["Mo", 2.227, 3.688, 18.705], ["Mo", 4.455, 5.178, 19.228], ["Mo", 2.227, 6.663, 19.757], ["Mo", 2.227, 1.472, 20.276], ["Mo", 4.455, 2.955, 20.814], ["Mo", 2.227, 4.44, 21.328], ["Mo", 4.455, 5.923, 21.857], ["Mo", 4.455, 0.718, 22.378]], "upper_crystal": {"fills_the_heights_above_A": 22.642, "vectors_A": [[4.4559, 0.0, 0.0], [2.2279, 6.6838, 0.0], [2.2279, 1.4853, 0.5251]], "atoms_A": [["Mo", 4.455, 5.176, 19.229]]}}, "run_times": ["r²SCAN relaxation between two leads, in our DFT code (63 atoms): 13 s on one H200.", "r²SCAN relaxation of a bicrystal and its third vector, in our DFT code, 2 runs (144 atoms): 137 to 215 s each on 32 vCPUs (AMD EPYC 9755).", "r²SCAN relaxation between two leads, in our DFT code, 2 runs (63 to 189 atoms): 196 to 932 s each on 32 vCPUs (AMD EPYC, AMD EPYC 9755).", "r²SCAN transmission in our DFT code, 2 runs (95 to 285 atoms): 70 to 804 s each on one H100.", "PBEsol transmission in our DFT code, 2 runs (95 to 285 atoms): 64 to 574 s each on one H100.", "LAK transmission in our DFT code, 2 runs (95 to 285 atoms): 82 to 805 s each on one H100.", "r²SCAN relaxation of a bicrystal and its third vector, in our DFT code, 2 runs (48 atoms): 111 to 133 s each on 16 vCPUs (Intel Xeon).", "r²SCAN transmission in our DFT code (95 atoms): 950 s on 32 vCPUs (AMD EPYC).", "PBEsol transmission in our DFT code (95 atoms): 1,064 s on 32 vCPUs (Intel Xeon).", "LAK transmission in our DFT code (95 atoms): 1,493 s on 32 vCPUs (AMD EPYC)."]}